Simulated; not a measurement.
{"formula": "AgCO3", "space_group": "C2/c", "property": "magnetic ground state among collinear orders", "method": {"name": "r²SCAN", "program": "dft", "known_error": "On insulators without a U in our tests, it told rightly whether a magnet has a net moment or is an antiferromagnet in 124 of 135, missed measured ordered moments by 0.4 μB on average, and gave an order to 9 of 22 that really have none. Its competing phases and elements may have used any of our builds. Put on one zero, their energies agreed within 0.13 meV per atom in nine of ten, but about one magnetic run in fifty ended in another state."}, "notes": ["The moments are spins alone, and a site's is that within a sphere whose radius is about 0.4 of its atom's shortest bond.", "A label such as O2 counts that element's sites, in the structure's order."], "caution": "Some of these results are doubtful; see the notes after them.", "structure": {"cell": {"a": 8.987, "b": 4.772, "c": 6.588, "beta": 124.26}, "sites": [["Ag", "4c", 0.25, 0.25, 0], ["C", "4e", 0, 0.2414, 0.25], ["O", "4e", 0, 0.5147, 0.25], ["O", "8f", 0.133, 0.1161, 0.2703]], "relaxed_in": "r²SCAN", "starting_structure": "a calculated one from the Materials Project"}, "values": {"magnetic_order": "antiferromagnetic", "kind_of_order_is_decided_in_this_method": false, "net_moment_μB_per_formula_unit": 0.0, "site_moments_μB": {"Ag": [0.41, -0.41], "O2": [0.06, -0.06]}, "list_of_orders": [{"order": "the ground state's order (spins opposed in all of the Ag–Ag pairs at 3.79 Å and none at 4.06 Å)", "energy_meV_per_magnetic_atom": -29}, {"order": "spins opposed in all of the Ag–Ag pairs at 3.79 Å and all at 4.06 Å", "energy_meV_per_magnetic_atom": -24}, {"order": "spins opposed in all of the Ag–Ag pairs at 3.79 Å and half at 4.06 Å", "energy_meV_per_magnetic_atom": -13.7}, {"order": "spins opposed in none of the Ag–Ag pairs at 3.79 Å and all at 4.06 Å", "energy_meV_per_magnetic_atom": -2.6}, {"order": "parallel spins", "energy_meV_per_magnetic_atom": 0}]}, "ground_state": {"method": "r²SCAN", "program": "dft", "energy_above_hull_meV_per_atom": 7}, "notes_on_the_results": {"notes": ["By their coarse meshes of k-points, the list's energies can be several meV off.", "The crystal's relaxation began in space group R-3c with 10 atoms in the primitive cell, and didn't keep that symmetry.", "The magnetic order is undecided, since the states that were compared may fill their orbitals differently. The values are for the one that ends lowest. Spins are opposed in all of the Ag–Ag pairs at 3.79 Å and in none at 4.07 Å. The spins form alternating (100) layers, 3.7 Å apart.", "This is the lowest state found from 17 collinear starts. The list's distances and energies, per Ag, are from rougher runs with fewer k-points, on one structure close to the final one. With the two compared states relaxed and with the full k-points, this state lies 29 meV per Ag below parallel spins. The list leaves out further states, from +9.3 up. In the list, the states at −2.6 and 0 are metals.", "The starting structure's symmetry leaves electrons in a partly filled degenerate level, so strains that split it were tried too, and led to this state. Parallel spins weren't found with it split alike, so the difference between the two isn't a coupling of spins alone.", "Without a U, the gap in r²SCAN of a compound with moments on an open d shell can be several times too narrow."]}}